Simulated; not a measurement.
{"step": "SiHI2* → SiI2* + H*", "face": "TaSi₂(10-12)", "about": "Part of a network of reactions for the thermal atomic layer deposition of TaSi2 on itself. The slab was cut from the crystal at rev-vdW-DF2's lattice (a = 4.800, c = 6.586 Å), and is 7.6 Å thick, with its lowest 52% of atoms held and Si outermost. In rev-vdW-DF2 it had the lowest surface energy of 24 endings of 6 low-index faces that aren't polar, each in its smallest cell, at chemical potentials midway between those of the film's equilibria with its two neighbouring solids. In rev-vdW-DF2's tests of this slab with Cl, CO and an adatom, a finer k-mesh than the energies' moved an energy of adsorption by up to 0.009 eV (0.6%), a wider cell (where the site was the same) by 0.01 eV (0.7%), and more held layers by 0.06 eV (3.8%), where the percentages are of those energies' mean size.", "method": "Plane-wave PAW DFT in our DFT code. rev-vdW-DF2 made the structures and vibrations, from starts that learned potentials proposed, and r²SCAN+rVV10, optB88-vdW and RPBE are single points on those structures. optB88-vdW is close kin to rev-vdW-DF2, so their agreement shows little, and RPBE has no dispersion, so it binds large fragments too weakly. A star marks what is adsorbed. Each fragment is alone in its cell on a clean face, where a film that grows is crowded and rough. Energies are electronic, with no zero-point energy unless they say so. The slab is Ta27Si60, with its lowest 45 atoms held, in a cell of 1.53 nm² by 25 Å, with a dipole correction. Its k-mesh is 2×2 shifted for structures and 3×3 shifted for energies, which are extrapolated from a Gaussian smearing of 0.2 eV. Each energy had a search for lower electronic states. rev-vdW-DF2's also tested for a magnet, and the other methods have spin only where it found one. Wavenumbers are with the slab held still, so by the reduced mass the stretch of a bond to one of its atoms is too low, by up to about half where that atom is much the lighter. Reactants and products are each at their lowest found, and apart, from runs that aren't among those timed here. Atoms count as bonded within 1.22 times the sum of their covalent radii plus 0.1 Å, and hollows of different stacking aren't told apart.", "search": "The learned potential PET-MAD began 18 scans and 40 guesses with the bonds half made, and refined the lowest, which it also tried at 24 other places. Another learned potential climbed from 32 copies of the lowest tops. DFT tried 4 of the lowest paths, and a lower one may exist. Moves between sites and conformers are taken to be faster than the step. One calculator jumped between all these structures, which is the likely cause of any warning on its trajectory's energy.", "known_errors": ["Against 15 barriers of small molecules on Ru, Rh, Ir and NiAl, derived from measurements (three are those of functionals that match molecular beams, one of them RPBE), the mean absolute error was 0.41 eV (46% of the mean size) in rev-vdW-DF2, 0.50 (55%) in r²SCAN+rVV10, 0.35 (39%) in optB88-vdW and 0.16 (18%) in RPBE. On average rev-vdW-DF2 put the 7 from the gas 0.56 eV (77%) too low, the 5 splittings on the surface 0.29 eV (31%) too low and the 3 recombinations 0.28 eV (22%) too high. In rev-vdW-DF2, 29 differences between them of over 0.2 eV (0.87 on average) were 58% off, and 86% had the right sign. So rev-vdW-DF2 missed our pass mark (0.2 eV and 25%, with differences under 50% off and 85% right in sign). RPBE met it. Trends between faces are barely tested. No measured case had a halogen, a precursor or a large ligand, or was on Mo or a silicide.", "A random 162 steps were searched again on PET-MAD alone, about three times as hard and from another seed. In rev-vdW-DF2 its top was over 0.1 eV lower (about 14% of a typical barrier) in 24, and that much higher in 11. Only 10 of the lower ones were converged saddles that lead to the products, and those were at most 0.5 eV lower.", "As a test of the program alone, VASP made r²SCAN+rVV10 single points on the same structures for 1099 steps of smaller fragments without spin. Its barriers differed from our DFT code's by a mean 0.004 eV (0.6% of their mean size), and by at most 0.03."], "outcome": "The top is a saddle that was converged on DFT's forces, with a negative curvature along its mode. DFT relaxations from its two sides gave the structures before and after it. Those could stop at 0.05 eV/Å, so either may be a shelf and no true minimum.", "top_above_the_reactants_eV": {"rev-vdW-DF2": 0.24, "r²SCAN+rVV10": 0.22, "optB88-vdW": 0.25, "RPBE": 0.21, "range": "0.04 eV, 17% of their mean size (0.03 eV without RPBE)"}, "reaction_energy_eV": {"rev-vdW-DF2": -0.12, "r²SCAN+rVV10": -0.22, "optB88-vdW": -0.05, "RPBE": -0.12, "range": "0.17 eV, 133% of their mean size (0.17 eV without RPBE)", "signs": "agree"}, "rates": {"about": "By transition-state theory, at kT/h over the highest in free energy of the top and the two sides, with no tunnelling, diffusion or count of equivalent paths. Where two fragments meet, a constant is per site, and is to be multiplied by both coverages. The adsorbate's atoms vibrate harmonically on a rigid slab, with imaginary modes and those under 50 cm⁻¹ raised to that, which understates the entropy of what is loosely bound.", "°C": [200, 300, 400], "forward": {"rev-vdW-DF2_zero_point_change_to_the_top_eV": -0.08, "rev-vdW-DF2_prefactor_over_the_top_at_300_°C_per_s": "5.6e+12", "log10_rate_constant_per_s": {"rev-vdW-DF2": [11.0, 11.3, 11.6], "r²SCAN+rVV10": [11.2, 11.5, 11.7], "optB88-vdW": [10.8, 11.2, 11.5], "RPBE": [11.3, 11.6, 11.8], "range": [0.5, 0.4, 0.3], "range_without_RPBE": [0.4, 0.3, 0.2]}}, "backward": {"rev-vdW-DF2_zero_point_change_to_the_top_eV": -0.05, "rev-vdW-DF2_prefactor_over_the_top_at_300_°C_per_s": "7.3e+12", "log10_rate_constant_per_s": {"rev-vdW-DF2": [9.5, 10.2, 10.6], "r²SCAN+rVV10": [8.6, 9.4, 10.0], "optB88-vdW": [10.1, 10.6, 11.0], "RPBE": [9.9, 10.4, 10.8], "range": [1.5, 1.2, 1.0], "range_without_RPBE": [1.5, 1.2, 1.0]}}}, "in_rev-vdW-DF2": {"apart": {"SiHI2*": "Si to 1 Ta; I to 1 Si and 1 Ta", "H*": "H to 1 Si and 1 Ta", "SiI2*": "I to 1 Ta; Si to 1 Si and 1 Ta"}, "along_the_path": {"before": {"eV_against_the_top_on_the_structures_mesh": -0.14, "parting_Si2–H3_Å": 1.61, "bonded": "Si to 1 Si and 1 Ta; H to 1 Ta"}, "top": {"eV_against_the_top_on_the_structures_mesh": 0.0, "parting_Si2–H3_Å": 2.07, "bonded": "Si to 1 Si and 1 Ta; H to 1 Ta"}, "after": {"eV_against_the_top_on_the_structures_mesh": -0.04, "parting_Si2–H3_Å": 2.53, "bonded": "Si to 1 Si and 1 Ta; H to 1 Si and 1 Ta"}}, "at_the_top": {"bonds_to_the_slab_Å": {"Si2–Si(s)": [2.33], "Si2–Ta(s)": [2.63], "H3–Ta(s)": [1.9]}, "own_bonds_Å": {"I1–Si2": 2.51, "Si2–I4": 2.5}, "bader_charge_e": -0.53, "bader_charges_e": {"I1": -0.43, "Si2": 0.68, "H3": -0.37, "I4": -0.41}, "work_function_eV": {"clean": 4.94, "with_it": 4.96}, "d_band_centre_of_the_bonded_atoms_when_clean_eV": 0.61, "largest_move_of_a_slab_atom_Å": 0.24, "wavenumbers_cm-1": "473i 26 27 31 58 65 112 245 323 380 535 1409", "structure_Å": "I1 0.00 0.00 2.55; Si2 2.04 -0.61 1.23; H3 1.24 -2.38 0.52; I4 3.66 -1.22 3.04; Ta(s) 1.97 -1.79 -1.12; Si(s) 2.89 0.94 -0.29"}}, "run_times": ["a search for a fragment's poses with the learned potential PET-MAD (91 atoms): 813 s on 16 vCPUs (AMD EPYC).", "a search for a step's saddles with the learned potential PET-MAD (91 atoms): 841 s on 16 vCPUs (AMD EPYC).", "rev-vdW-DF2 search for a saddle and its ends in our DFT code, with the learned potential PET-MAD choosing the steps, 2 runs (91 atoms): 906 to 1,744 s each on 16 vCPUs (AMD EPYC).", "rev-vdW-DF2 relaxation of a slab in our DFT code (87 atoms): 36 s on 16 vCPUs (AMD EPYC).", "rev-vdW-DF2 single point on a slab in our DFT code, with a search for lower electronic states, 3 runs (87 to 91 atoms): 24 to 452 s each on 16 vCPUs (AMD EPYC).", "r²SCAN+rVV10 single point on a slab in our DFT code, with a search for lower electronic states, 2 runs (87 to 91 atoms): 135 to 254 s each on 16 vCPUs (AMD EPYC).", "optB88-vdW single point on a slab in our DFT code, with a search for lower electronic states, 2 runs (87 to 91 atoms): 43 to 129 s each on 16 vCPUs (AMD EPYC).", "RPBE single point on a slab in our DFT code, with a search for lower electronic states, 2 runs (87 to 91 atoms): 48 to 98 s each on 16 vCPUs (AMD EPYC).", "searches for saddles and their ends with a learned potential, and not DFT (91 atoms): 25 s on one shared H100.", "rev-vdW-DF2 force constants of an adsorbate by finite differences in our DFT code (91 atoms): 662 s on 16 vCPUs (AMD EPYC)."]}